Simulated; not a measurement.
{"formula": "HfPtAu", "space_group": "P4/nmm", "property": "orbital make-up of the electronic states", "method": {"name": "r²SCAN, with Löwdin's projections of the states", "program": "our DFT code", "known_error": "In our tests on 61 crystals, our DFT code and VASP agreed within 0.05 eV on a centre and 1 point on a share nine times in ten, but another choice of orbitals often changes a share by 10 to 60% of itself, and typically moves a centre by 0.1 eV, or by 0.3 for an early metal's d and 0.7 for a metal's p."}, "notes": ["Our DFT code projects the states on free atoms' orbitals, made orthogonal by Löwdin's method, and our own script averages over energy, so counts and shares are approximate.", "A shell's centre is the mean energy of the middle 80% of its filled states, over all its element's atoms, and its marks are the means around their 10% and 90% points. Its count includes its share of the bonds, so a formally empty shell has one too.", "Energies are from the Fermi level, and states are counted down to −12 eV, or −17 for Hf 5d. A shell may have gaps between its marks, so its centre is a mean and needn't be a level. Weight in a distant band can pull a mark far out, and the centre too.", "Densities of states are of both spins, and are converged to about 5%, except beside narrow peaks and in dips. Those at the Fermi level are averaged over about 0.1 eV, so beside a steep edge they take in its tail.", "The rest of the states lies in shells that aren't named, such as most elements' outer s, or in no orbital, as between the atoms. Most metals' empty p shells aren't projected on, so their neighbours' counts and shares take in part of that weight.", "These states are calculated without spin–orbit coupling, which would split Au 5d, Hf 5d and Pt 5d."], "structure": {"origin_choice": 2, "cell": {"a": 3.509, "c": 8.659}, "sites": [["Hf", "2c", 0.25, 0.25, 0.2353], ["Pt", "2c", 0.25, 0.25, 0.9081], ["Au", "2c", 0.25, 0.25, 0.5832]], "relaxed_in": "r²SCAN", "starting_structure": "a calculated one from the Open Quantum Materials Database"}, "values": {"filled_shells": {"Hf 5d": {"electrons_per_atom": 3.0, "centre_eV": -3.3, "lower_mark_eV": -6.4, "upper_mark_eV": -0.7}, "Pt 5d": {"electrons_per_atom": 8.9, "centre_eV": -3.61, "lower_mark_eV": -5.5, "upper_mark_eV": -1.9}, "Au 5d": {"electrons_per_atom": 9.6, "centre_eV": -5.21, "lower_mark_eV": -6.7, "upper_mark_eV": -3.4}}, "states_at_the_fermi_level_per_eV_per_atom": 0.29, "mean_states_per_eV_per_atom_in_ranges_from_the_fermi_level": {"−1.5 to 0 eV": 0.39, "−0.3 to 0 eV": 0.3, "0 to 0.3 eV": 0.29, "0 to 1.5 eV": 0.29}, "shares_at_the_fermi_level_percent": {"Hf 5d": 48, "Pt 5d": 12, "Au 5d": 3, "the rest": 37}, "states_at_the_fermi_level_per_eV_per_atom_of_its_element": {"Hf 5d": 0.41, "Pt 5d": 0.11, "Au 5d": 0.03}}, "ground_state": {"method": "r²SCAN", "program": "our DFT code", "energy_above_hull_meV_per_atom": 0, "magnetic_order": "none"}, "notes_on_the_results": {"notes": ["Within 1.5 eV of the Fermi level the density of states, per eV and atom and averaged over about 0.1 eV, is highest (0.86) at the upper end of that range. Within 1.5 eV of the Fermi level it is lowest (0.19) at +0.95 eV."]}, "run_times": {"this_property": ["Our DFT code, r²SCAN single point with density of states (6 atoms, 400 k-points, 2,888-point k-mesh for the density of states): 42 s on 4 vCPUs (AMD EPYC)."]}}